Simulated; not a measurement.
{"formula": "Ba2ScSbO6", "space_group": "Fm-3m", "property": "effective masses", "method": {"name": "r²SCAN without spin–orbit coupling or phonons, as the bare bands' conductivity masses, averaged over each edge's carriers at 300 K", "program": "The DFT code and BoltzTraP2 26.3.1", "known_error": "In our tests against HSE06 with spin–orbit coupling, r²SCAN's mean masses were 8% off for the electrons of 12 semiconductors and 13% off for the holes of nine, which were mostly too light."}, "notes": ["The distance to the next band is the least at one k-point, among the states within 0.1 eV of the edge.", "The remaining notes are on the crystal's structure and ground state.", "The gap in r²SCAN is typically 20 to 30% too narrow, by our tests."], "structure": {"cell": {"a": 8.222}, "sites": [["Ba", "8c", 0.25, 0.25, 0.25], ["Sc", "4a", 0, 0, 0], ["Sb", "4b", 0.5, 0.5, 0.5], ["O", "24e", 0.257, 0, 0]], "relaxed_in": "r²SCAN", "starting_structure": "a calculated one from the Materials Cloud three-dimensional crystals database, as copied in the data set Massive Atomic Diversity"}, "values": {"electron_mass_mₑ": 0.6, "electron_density_of_states_mass_mₑ": 1.2, "effective_density_of_conduction_states_at_300_K_per_cm3": 3.4e+19, "conduction_bottom_at": "X", "distance_to_the_next_conduction_band_eV": 1.01, "hole_mass_mₑ": 2.0, "hole_density_of_states_mass_mₑ": 6.7, "effective_density_of_valence_states_at_300_K_per_cm3": 4.4e+20, "valence_top_at": "Γ", "distance_to_the_next_valence_band_eV": 0.0}, "ground_state": {"method": "r²SCAN", "program": "dft", "energy_above_hull_meV_per_atom": 0, "magnetic_order": "none"}, "notes_on_the_results": {"notes": ["Three bands meet at the valence top."]}, "run_times": {"this_property": ["r²SCAN single point with band energies, 2 runs (10 atoms, 4×4×4 k-mesh): 4 s (bands at 20 k-points) and 9 s (bands at 114 k-points) on 4 vCPUs (AMD EPYC).", "r²SCAN single point with band energies, 3 runs (10 atoms, 4×4×4 k-mesh): from 4 s (bands at 176 k-points) to 13 s (bands at 320 k-points) on 16 vCPUs, summing to 24 s.", "BoltzTraP2, band interpolation and Boltzmann transport (10 atoms, 7 bands, 278 irreducible k-points): 10 s on 4 vCPUs (AMD EPYC).", "Together these used 7.9 vCPU-minutes."]}}